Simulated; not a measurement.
{"formula": "TiTa2VC4", "space_group": "P2/m", "property": "relaxed structure and formation energy", "method": {"name": "r²SCAN", "program": "dft", "known_error": "On magnetic metals in our tests, it missed measured formation enthalpies by 0.08 eV per atom and volumes by 2% on average. Its competing phases and elements may have used any of our builds. Put on one zero, their energies agreed within 0.13 meV per atom in nine of ten, but about one magnetic run in fifty ended in another state."}, "notes": ["A learned potential took the relaxation's first steps, and DFT finished it. No distortion of lower symmetry was looked for, except any that an order of spins or orbitals brings, so the crystal may be unstable against one.", "The values with spin–orbit coupling rest on a further run, with no atom moved and the spins started along c. All the others leave it out.", "The hull is built from a list of measured and predicted phases of these elements, in the same method. Most of those were relaxed by a learned potential and then loosely by DFT, which in a few left the potential's cell as it was.", "In our tests the cohesive energies of 22 transition metals missed by 0.4 eV per atom on average, and a compound carries its elements' errors in proportion.", "The states at the Fermi level are averaged over about 0.1 eV.", "A label such as Ta1 counts that element's sites, in the structure's order.", "Our list of phases has no other structure of this formula, so none was compared.", "r²SCAN can give a metal moments that are too large, or that the real one lacks, and can choose the wrong order."], "values": {"formation_energy_eV_per_atom": -0.735, "energy_above_hull_meV_per_atom": 53, "cohesive_energy_eV_per_atom": 7.7, "band_gap_eV": 0.0, "states_at_fermi_level_per_eV_per_atom": 0.31, "unenhanced_sommerfeld_coefficient_mJ_per_K2_per_mol_of_atoms": 0.72, "density_g_per_cm3": 10.15, "volume_Å3_per_atom": 10.4, "magnetic_order": "antiferromagnetic", "kind_of_order_is_decided_in_this_method": true, "net_moment_μB_per_formula_unit": 0.0, "formation_energy_with_spin_orbit_eV_per_atom": -0.732, "band_gap_with_spin_orbit_eV": 0.0, "states_at_fermi_level_with_spin_orbit_per_eV_per_atom": 0.31, "dimensions_of_bonding": 3, "is_polar": false, "nearest_neighbours_Å": {"V–C": 2.16, "Ti–C": 2.17, "Ta–C": 2.19}, "neighbours": {"Ti": "6 C at 2.17 Å, 6 Ta at 3.08 Å, 4 V at 3.09 Å and 2 Ti at 3.10 Å [TiC₆ octahedron]", "Ta1": "6 C (2 at 2.20 and 4 at 2.21 Å), 4 Ti at 3.08 Å, 2 V at 3.08 Å and 6 Ta (4 at 3.09 and 2 at 3.10 Å) [TaC₆ octahedron]", "Ta2": "6 C (2 at 2.19 and 4 at 2.20 Å), 4 V at 3.08 Å, 2 Ti at 3.08 Å and 6 Ta (4 at 3.09 and 2 at 3.10 Å) [TaC₆ octahedron]", "V": "6 C at 2.16 Å, 6 Ta at 3.08 Å, 4 Ti at 3.09 Å and 2 V at 3.10 Å [VC₆ octahedron]", "C1": "2 V at 2.16 Å, 1 Ti at 2.17 Å and 3 Ta (1 at 2.19 and 2 at 2.21 Å)", "C2": "1 V at 2.16 Å, 2 Ti at 2.17 Å and 3 Ta at 2.20 Å"}, "lowest_mixture_of_other_formulas": [{"formula": "TiTa2C3", "space_group": "Immm", "share_of_atoms": 0.75, "formation_energy_eV_per_atom": -0.848, "structure_is_from": "Alexandria"}, {"formula": "V6C5", "space_group": "P3_112", "share_of_atoms": 0.229, "formation_energy_eV_per_atom": -0.662, "structure_is_from": "the Materials Project"}, {"formula": "C", "share_of_atoms": 0.021}], "energy_above_that_mixture_meV_per_atom": 53}, "structure": {"cell": {"a": 5.318, "b": 3.1, "c": 5.357, "beta": 109.55}, "sites": [["Ti", "1a", 0, 0, 0], ["Ta", "1e", 0.5, 0.5, 0], ["Ta", "1g", 0.5, 0, 0.5], ["V", "1f", 0, 0.5, 0.5], ["C", "2m", 0.2435, 0, 0.7466], ["C", "2n", 0.2446, 0.5, 0.2498]], "relaxed_in": "r²SCAN", "before_relaxation": {"source": "a calculated one from the Alexandria database", "space_group": "P2/m", "cell": {"a": 5.339, "b": 3.1, "c": 5.383, "beta": 109.87}, "sites": [["Ti", "1a", 0, 0, 0], ["Ta", "1e", 0.5, 0.5, 0], ["Ta", "1g", 0.5, 0, 0.5], ["V", "1f", 0, 0.5, 0.5], ["C", "2m", 0.2409, 0, 0.7444], ["C", "2n", 0.2432, 0.5, 0.2496]]}}, "notes_on_the_results": {"notes": ["Through its 6 C, Ti shares edges with 2 Ti, 6 Ta and 4 V, and corners with 6 Ta. Through its 6 C, Ta1 shares edges with 4 Ti, 6 Ta and 2 V, and corners with 6 V. Through its 6 C, Ta2 shares edges with 2 Ti, 6 Ta and 4 V, and corners with 6 Ti. Through its 6 C, V shares edges with 4 Ti, 6 Ta and 2 V, and corners with 6 Ta.", "The formation energy is relative to ω-Ti (lower in r²SCAN than its usual form), bcc Ta, bcc V and graphite."]}, "run_times": {"relaxation_and_ground_state": ["The learned potential PET-OMat, first guess at the structure, which DFT may not use (8 atoms): 7 s on 4 vCPUs (AMD EPYC).", "r²SCAN single point, 7 runs (8 atoms): from 11 s (384 k-points, light settings) to 20 s (420 k-points, spin-polarised, light settings) on 4 vCPUs (AMD EPYC), summing to 2.0 min.", "r²SCAN single point, 8 runs (spin-polarised): from 9 s (16 atoms, 192 k-points, light settings) to 27 s (16 atoms, 504 k-points) on 16 vCPUs, summing to 2.0 min.", "r²SCAN relaxation, 3 runs (spin-polarised): from 16 s (8 atoms, 432 k-points, 5 steps) to 40 s (16 atoms, 504 k-points, 4 steps) on 16 vCPUs (AMD EPYC), summing to 83 s.", "r²SCAN single point, 4 runs (16 atoms, spin-polarised): from 39 s (210 k-points, light settings) to 2.1 min (504 k-points) on 16 vCPUs (AMD EPYC), summing to 4.5 min.", "r²SCAN relaxation (16 atoms, 216 k-points, spin-polarised, 7 steps): 4.6 min on 16 vCPUs (AMD EPYC).", "r²SCAN relaxation (16 atoms, 504 k-points, spin-polarised, 5 steps): 3.9 min on 32 vCPUs (AMD EPYC).", "r²SCAN single point with band energies (16 atoms, 504 k-points, bands at 413 k-points, spin-polarised): 41 s on 16 vCPUs (AMD EPYC).", "r²SCAN single point with density of states (16 atoms, 126 k-points, 1,008-point k-mesh for the density of states, spin-polarised): 18 s on 16 vCPUs (AMD EPYC).", "r²SCAN+SOC single point with density of states (16 atoms, 126 k-points, 1,008-point k-mesh for the density of states): 94 s on 16 vCPUs (AMD EPYC).", "Together these used 6.2 vCPU-hours."]}}